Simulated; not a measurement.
{"formula": "InP", "crystal": "InP", "space_group": "F-43m", "property": "how much a point defect lowers the lattice thermal conductivity", "of": {"defect": "B on In's site", "site": "4a (0, 0, 0)", "charge": 0, "unpaired_electrons": 0, "guest's_distance_from_that_site_in_r²SCAN_Å": 0.01, "masses_amu": {"B": 10.8, "In": 114.8}, "1e20_per_cm3_as_percent_of_the_atoms": 0.26}, "series": ["Defects on In's site in InP, at a charge of 0, as scatterers of heat", "B on In's site in InP, at each charge, as a scatterer of heat", "B on In's site in different crystals, at a charge of 0, as a scatterer of heat"], "method": {"programs": "VASP 6.6.1 for the forces, phono3py 4.13 for three-phonon scattering and the Boltzmann equation, FourPhonon 1.3 for four-phonon scattering, and our own scripts for the sum over the three lowest branches, isotope scattering (by Tamura's formula), relaxations, force constants and T-matrix", "steps": ["The defect's spin and starting structure were taken from a separate search of ours in VASP, among several structures. By that search's energies in r²SCAN+rVV10, set against HSE06's band edges, this is its stable charge for Fermi levels from 0 to 1.42 eV above the valence-band top, in a gap of 1.42 eV.", "It was relaxed in r²SCAN in supercells of 64 and 216 sites, and from r²SCAN's structure in HSE06 and in PBEsol in 64, each at that method's own lattice constants. Since one k-point can distort a defect in the small supercell, r²SCAN relaxed it there with 4 symmetric ones, and the force that one alone then leaves was taken out of the other two methods' relaxations. Its distances and stretching constants are given for the large supercell in r²SCAN, and for the small one in the other two.", "In each of those, force constants were calculated for the guest and its first neighbours, and for any far-moved or spin-bearing atoms and their neighbours, by moves of ±0.02 Å, with symmetry used for equivalent atoms. HSE06 and PBEsol take the change from the small supercell to the large one from r²SCAN. Further out, to about 12 Å, the change in the force constants comes from the defect's strain and the pure crystal's third-order constants.", "Each phonon's rate of scattering is the T-matrix's, which holds to all orders for one defect in an endless crystal (after Mingo and others, 2010). It's averaged over the defect's orientations, multiplied by the concentration, and added to the phonon's other rates. A rate that is given for a frequency is a weighted mean over the phonons within about 12% of it, each scaled to it as the fourth power (or within about 20% and as the square, for the pure crystal's). So near a sharp resonance it can be far from the rate at that very frequency. Mass and bonds interfere, so their separate parts don't add up to the whole. A resonance here is a frequency at which one scattering channel's phase shift rises through an odd multiple of π/2, where that channel scatters as strongly as it can. It may be sharp or very broad, and is counted only if the shift goes on by at least 0.1π before it falls back. The shifts are found with the crystal's spectrum smoothed over about 0.2% of its highest frequency, so a resonance that needs a sharper feature of that spectrum, such as a flat band's edge, isn't counted. In 200 tests on coarser grids of frequencies and wavevectors, 96% gave the same result within 3%. In the others the lowest resonance moved by up to 60%, or was found on only one grid.", "The pure crystal was relaxed in each method, at 0 K and with no thermal expansion. HSE06's was relaxed in r²SCAN with the hybrid's change in the forces and stress added, as found in a supercell of 64 atoms.", "Its harmonic force constants come from moving each atom by ±0.02 Å, in r²SCAN in a supercell of 216 atoms. HSE06's and PBEsol's are those, plus the method's own difference from r²SCAN in 64 atoms. Each supercell has one k-point, away from Γ, and a cutoff of 420 eV. The host's In has its d shell in the PAW core. The dipoles' long-range part has VASP's Born charges in PBEsol, and the electronic permittivity in r²SCAN from our DFT code. It's multiplied by 1.01 in HSE06 and 0.87 in PBEsol, as fitted to their distant force constants.", "Its third- and fourth-order constants were fitted to the forces in small, randomly shaken supercells, in r²SCAN and in PBEsol. HSE06 has no fit of its own. It takes r²SCAN's, with the third order multiplied by 1.04, the ratio of the two methods' cubic forces in one shaken supercell.", "The conductivity is the lattice's alone, with three-phonon, four-phonon and natural isotope scattering, and is a mean over directions unless one is named. Relaxation times were summed over a mesh of 29,791 wavevectors, except in the three lowest branches, which our own script summed over 6,000 distinct ones that crowd towards Γ. There the three- and four-phonon rates are interpolated, with the three-phonon ones near Γ calculated on meshes two and four times as fine. For longer waves than were calculated, both are taken to fall as the square of the frequency. What the full solution of the Boltzmann equation adds to the relaxation times' result was taken from a mesh of 9,261 wavevectors, and the tunnelling between branches was added."], "known_error": "This method missed our pass mark against measurements at 300 K. For 11 impurities that give few free carriers, r²SCAN's added thermal resistivity is typically off by a factor of 1.6, either way, where the mark was 1.5. The worst three are off by 2.5 to 3, and the conductivity itself typically by 22%. Of 21 pairs of their samples that differ clearly, 15 are in the right order. A twelfth impurity gave no result. The change in the force constants is cut off beyond the nearest atoms, in every method alike. Against r²SCAN's own forces for a frozen sound wave, on ten dopants, that put the bonds' part of the scattering off by about 10% in the middle of the acoustic band, and by a typical factor of 1.5 (2.7 at worst) at the lowest frequencies tested, either way. Against published calculations of 12 defects, r²SCAN's added resistivity is within 40% for nine. For three shallow dopants it's about two to four times smaller than theirs, which we haven't explained."}, "results": {"r²SCAN": {"mean_conductivity_at_300_K_W_per_m_K": {"pure": 63.4, "1e17 per cm³": 63.3, "1e18 per cm³": 61.8, "1e19 per cm³": 51.6, "1e20 per cm³": 26.3, "1e21 per cm³": 10.2}, "defects_per_cm3_that_lower_it_by": {"a tenth": 4.5e+18, "half": 6.1e+19}, "with_1e20_defects_per_cm3": {"fall_at_300_K_percent": 59, "added_thermal_resistivity_at_300_K_m_K_per_kW": 22, "conductivity_at_300_K_with_part_of_the_scattering_W_per_m_K": {"the change of mass alone": 33.7, "the change of the bonds alone": 32.0}, "other_conductivities_W_per_m_K": {"at 200 K": {"pure": 114, "with_defects": 36.2}, "at 400 K": {"pure": 41.8, "with_defects": 20.9}, "at 600 K": {"pure": 23.1, "with_defects": 14.6}, "with boundaries that limit free paths to 20 nm, at 300 K": {"pure": 5.05, "with_defects": 3.57}, "with boundaries that limit free paths to 100 nm, at 300 K": {"pure": 14.2, "with_defects": 7.6}, "with boundaries that limit free paths to 1000 nm, at 300 K": {"pure": 36.9, "with_defects": 15.4}}, "below_which_half_of_the_heat_is_carried_by_relaxation_times_at_300_K": {"frequency_THz": {"pure": 1.5}, "free_path_nm": {"pure": 620}}, "mean_scattering_rates_of_phonons_at_300_K_per_ns": {"0.5 THz": {"by_the_defects": 0.083, "by_their_mass_alone": 0.04, "by_their_bonds_alone": 0.041, "in_the_pure_crystal": 1.2}, "1 THz": {"by_the_defects": 1.8, "by_their_mass_alone": 0.69, "by_their_bonds_alone": 1.0, "in_the_pure_crystal": 5.0}, "1.5 THz": {"by_the_defects": 15, "by_their_mass_alone": 4.2, "by_their_bonds_alone": 11, "in_the_pure_crystal": 5.9}, "2 THz": {"by_the_defects": 49, "by_their_mass_alone": 17, "by_their_bonds_alone": 46, "in_the_pure_crystal": 20}}}, "lowest_resonance": {"frequency_THz": 3.2}, "the_guest's_neighbours": [{"to": "4 P", "distance_Å": 2.09, "stretching_constant_eV_per_Å2": 3.5}], "In's_neighbours_in_the_pure_crystal": [{"to": "4 P", "distance_Å": 2.58, "stretching_constant_eV_per_Å2": 5.6}], "principal_stiffnesses_against_moving_that_atom_alone_eV_per_Å2": {"B": [8.9, 8.9, 8.9], "In in the pure crystal": [9.1, 9.1, 9.1]}}, "HSE06": {"mean_conductivity_at_300_K_W_per_m_K": {"pure": 70.2, "1e17 per cm³": 70.0, "1e18 per cm³": 68.3, "1e19 per cm³": 57.1, "1e20 per cm³": 28.9, "1e21 per cm³": 11.0}, "defects_per_cm3_that_lower_it_by": {"a tenth": 4.5e+18, "half": 6.1e+19}, "with_1e20_defects_per_cm3": {"fall_at_300_K_percent": 59, "added_thermal_resistivity_at_300_K_m_K_per_kW": 20, "conductivity_at_300_K_with_part_of_the_scattering_W_per_m_K": {"the change of mass alone": 36.7, "the change of the bonds alone": 36.1}, "other_conductivities_W_per_m_K": {"at 200 K": {"pure": 124, "with_defects": 39.6}, "at 400 K": {"pure": 46.4, "with_defects": 23.0}, "at 600 K": {"pure": 26.5, "with_defects": 16.3}, "with boundaries that limit free paths to 20 nm, at 300 K": {"pure": 5.17, "with_defects": 3.7}, "with boundaries that limit free paths to 100 nm, at 300 K": {"pure": 14.8, "with_defects": 8.05}, "with boundaries that limit free paths to 1000 nm, at 300 K": {"pure": 39.8, "with_defects": 16.7}}, "below_which_half_of_the_heat_is_carried_by_relaxation_times_at_300_K": {"frequency_THz": {"pure": 1.6}, "free_path_nm": {"pure": 690}}, "mean_scattering_rates_of_phonons_at_300_K_per_ns": {"0.5 THz": {"by_the_defects": 0.072, "by_their_mass_alone": 0.036, "by_their_bonds_alone": 0.035, "in_the_pure_crystal": 1.1}, "1 THz": {"by_the_defects": 1.5, "by_their_mass_alone": 0.61, "by_their_bonds_alone": 0.77, "in_the_pure_crystal": 4.9}, "1.5 THz": {"by_the_defects": 11, "by_their_mass_alone": 3.5, "by_their_bonds_alone": 7.7, "in_the_pure_crystal": 4.6}, "2 THz": {"by_the_defects": 39, "by_their_mass_alone": 14, "by_their_bonds_alone": 35, "in_the_pure_crystal": 17}}}, "lowest_resonance": {"frequency_THz": 3.3}, "the_guest's_neighbours": [{"to": "4 P", "distance_Å": 2.1, "stretching_constant_eV_per_Å2": 3.6}], "In's_neighbours_in_the_pure_crystal": [{"to": "4 P", "distance_Å": 2.56, "stretching_constant_eV_per_Å2": 5.8}], "principal_stiffnesses_against_moving_that_atom_alone_eV_per_Å2": {"B": [9.7, 9.7, 9.7], "In in the pure crystal": [9.4, 9.4, 9.4]}}, "PBEsol": {"mean_conductivity_at_300_K_W_per_m_K": {"pure": 52.4, "1e17 per cm³": 52.3, "1e18 per cm³": 51.2, "1e19 per cm³": 43.3, "1e20 per cm³": 23.3, "1e21 per cm³": 9.52}, "defects_per_cm3_that_lower_it_by": {"a tenth": 5e+18, "half": 7.2e+19}, "with_1e20_defects_per_cm3": {"fall_at_300_K_percent": 56, "added_thermal_resistivity_at_300_K_m_K_per_kW": 24, "conductivity_at_300_K_with_part_of_the_scattering_W_per_m_K": {"the change of mass alone": 30.0, "the change of the bonds alone": 27.5}, "other_conductivities_W_per_m_K": {"at 200 K": {"pure": 97.6, "with_defects": 32.8}, "at 400 K": {"pure": 34.2, "with_defects": 18.2}, "at 600 K": {"pure": 18.5, "with_defects": 12.4}, "with boundaries that limit free paths to 20 nm, at 300 K": {"pure": 4.65, "with_defects": 3.31}, "with boundaries that limit free paths to 100 nm, at 300 K": {"pure": 12.4, "with_defects": 6.84}, "with boundaries that limit free paths to 1000 nm, at 300 K": {"pure": 30.6, "with_defects": 13.6}}, "below_which_half_of_the_heat_is_carried_by_relaxation_times_at_300_K": {"frequency_THz": {"pure": 1.4}, "free_path_nm": {"pure": 630}}, "mean_scattering_rates_of_phonons_at_300_K_per_ns": {"0.5 THz": {"by_the_defects": 0.1, "by_their_mass_alone": 0.046, "by_their_bonds_alone": 0.051, "in_the_pure_crystal": 1.5}, "1 THz": {"by_the_defects": 2.4, "by_their_mass_alone": 0.82, "by_their_bonds_alone": 1.4, "in_the_pure_crystal": 4.5}, "1.5 THz": {"by_the_defects": 20, "by_their_mass_alone": 5.5, "by_their_bonds_alone": 17, "in_the_pure_crystal": 9.6}, "2 THz": {"by_the_defects": 64, "by_their_mass_alone": 27, "by_their_bonds_alone": 64, "in_the_pure_crystal": 27}}}, "lowest_resonance": "none up to 2.9 THz, below which over 90% of the pure crystal's heat is carried", "the_guest's_neighbours": [{"to": "4 P", "distance_Å": 2.08, "stretching_constant_eV_per_Å2": 3.8}], "In's_neighbours_in_the_pure_crystal": [{"to": "4 P", "distance_Å": 2.57, "stretching_constant_eV_per_Å2": 5.6}], "principal_stiffnesses_against_moving_that_atom_alone_eV_per_Å2": {"B": [9.4, 9.4, 9.4], "In in the pure crystal": [8.9, 8.9, 8.9]}}}, "agreement": "At 300 K, 1e20 of these defects per cm³ lower the mean conductivity by 59% in r²SCAN, 59% in HSE06 and 56% in PBEsol. So the methods agree closely on the added resistivity, whose largest value is 1.18 times the smallest. Beside that of the In that it replaces, the guest's mean stiffness is 2% lower in r²SCAN, 3% higher in HSE06 and 6% higher in PBEsol. In every method the changes of mass and of the bonds scatter about equally. The lowest resonance is at 3.2 THz in r²SCAN and 3.3 THz in HSE06, but PBEsol has none in the range that was searched.", "structure": {"host": {"cell_in_Å": {"r²SCAN": {"a": 5.947}, "HSE06": {"a": 5.922}, "PBEsol": {"a": 5.932}}, "sites_in_r²SCAN": [["In", "4a", 0.0, 0.0, 0.0], ["P", "4c", 0.25, 0.25, 0.25]], "starting_structure": "a measured one from the Crystallography Open Database"}, "the_guest's_place_in_r²SCAN_as_fractions_of_the_cell": [0.0, 0.001, 0.0], "nearby_atoms_in_r²SCAN_in_Å_from_the_guest_with_x_along_a_and_y_in_the_plane_of_a_and_b": [["B", 0.0, 0.0, 0.0], ["P", 1.2, 1.2, 1.21], ["P", -1.21, -1.21, 1.21], ["P", -1.21, 1.2, -1.2], ["P", 1.2, -1.21, -1.2], ["In", 2.86, 2.86, -0.01], ["In", -2.86, -2.86, -0.01], ["In", -2.87, -0.02, -2.86], ["In", 0.01, 2.86, -2.86], ["In", 2.86, -0.01, 2.87], ["In", 0.01, -2.86, 2.86], ["In", 2.86, -2.87, 0.01], ["In", -0.01, -2.87, -2.86], ["In", 2.86, 0.01, -2.86], ["In", -2.87, 2.86, 0.01], ["In", -2.86, 0.01, 2.86], ["In", -0.01, 2.86, 2.87]]}, "notes": {"on all the methods": ["These values are for this defect alone, spread at random, with no clusters or precipitates. The higher concentrations may be far more than the crystal can dissolve.", "Spin–orbit coupling is left out.", "In r²SCAN, the added resistivity at 1e20 per cm³ changes by 1.8% without the finest mesh of wavevectors, by relaxation times.", "The pure crystal's own force constants and scattering rates were calculated once beforehand, in 161 core-hours, which the runs below leave out."]}, "run_times": ["r²SCAN relaxation in VASP, 2 runs (64 to 216 atoms): 427 to 737 s each on 32 vCPUs (AMD EPYC, Intel Xeon).", "r²SCAN relaxation in VASP (64 atoms): 59 s on 16 vCPUs (AMD EPYC).", "r²SCAN force constants in VASP (64 atoms): 484 s on 16 vCPUs (Intel Xeon).", "the change in the force constants, and the supercell's stability, 4 runs: 1 to 2 s each on 4 vCPUs (AMD EPYC, Intel Xeon).", "r²SCAN force constants in VASP, 3 runs (216 atoms): 1,394 to 1,673 s each on 32 vCPUs (AMD EPYC).", "the T-matrix, and the Boltzmann equation in phono3py, 3 runs: 300 to 305 s each on 16 vCPUs (Intel Xeon).", "the scattering's phase shifts, for any resonances, 3 runs: 90 to 107 s each on 16 vCPUs (AMD EPYC).", "HSE06 relaxation in VASP (64 atoms): 366 s on 16 vCPUs (AMD EPYC).", "HSE06 force constants in VASP (64 atoms): 1,601 s on 16 vCPUs (AMD EPYC).", "PBEsol relaxation in VASP (64 atoms): 89 s on 16 vCPUs (AMD EPYC).", "PBEsol force constants in VASP (64 atoms): 319 s on 16 vCPUs (AMD EPYC)."]}